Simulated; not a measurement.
{"material": "amorphous B₁O₀.₉₁N₀.₃₉ on GaN", "family": "amorphous insulators on GaN and silicon carbide", "design": {"channel": "GaN", "host": "B", "guest": null, "share": 0.5, "nitrogen": 0.3}, "what": "one cell of amorphous B₁O₀.₉₁N₀.₃₉", "formula": "B59N23O54", "method": "Quenched from the melt with the learned potential PET-MAD, which also gave the vibrations, and relaxed with its cell in r²SCAN (our DFT code). The gap with vibrations is from one snapshot, so its difference from the gap at rest is noisy. A gap is at Γ. It passes over one filled level for every 20 anions, and up to as many empty ones that are spread over fewer than ten atoms. The optical permittivity is from r²SCAN in VASP.", "check_against_measurements": {"summary": "Barriers for holes were compared with 18 photoemission values from three groups, mostly of simple oxides on GaN. A change of insulator within one group's values was 0.63 eV off, against 1.03 eV for predicting no change, but among the metal oxides alone it was hardly better than predicting no change. Barriers for electrons failed the same check (1.6 eV off, no better than no change), and oxynitrides, the interface's own dipole and the other properties are unchecked.", "properties": {"barrier for holes": {"bar": "missed, with an error in a change of 0.63 eV, where 0.5 was allowed and predicting no change gives 1.03", "least_change_taken_as_resolved": "0.65 eV"}}, "failed": {"barrier for electrons": "an error in a change of 1.63 eV, against a bar of 0.50 and 1.60 for predicting no change"}}, "known_limit": "Against 12 measured cases on GaN and SiC, ten of this method's conduction edges were within about 0.8 eV, as often high as low. MgO's was about 3 eV too low, and that of an oxide of Al and Ti 1.5 eV too high. So a change in the barrier for electrons between insulators was no better than predicting none.", "caveats": ["By our own rule, a cell is partly crystallised if its cations' strongest Bragg peak is over half a perfect crystal's. Glassy ones have 0.15 to 0.4 of it, and some lie between.", "The hybrid's gaps of these glasses can miss those of real films by about 2 eV either way. Silica's is 9.9 eV against a measured 8.9 (Afanas'ev and Stesmans, 2000), and MgO's barriers on GaN are 2.3 eV for holes and 0.1 for electrons, against a measured 1.2 and 2.8 (Supardan and colleagues, 2019)."], "quench_ps": 14.7, "partly_crystallised": false, "density_g_cm3": 1.699, "optical_permittivity_zz": 2.323, "gap_ev": {"r2scan": 4.9, "hse06": 5.83, "dielectric_dependent_pbe0": 8.235, "dielectric_dependent_pbe0_with_vibrations": 7.824}, "cations": {"B": {"anions_around": 2.983, "median_bond_angstrom": 1.381}}, "largest_force_left_ev_angstrom": 0.043, "structure_from_learned_potential": {"lattice_angstrom": [[12.153, 0.0, 0.0], [0.0, 12.153, 0.0], [0.0, 0.0, 12.153]], "sites_fractional": [["O", 0.8778, 0.236, 0.682], ["O", 0.0128, 0.9928, 0.4035], ["B", 0.5136, 0.0514, 0.5189], ["O", 0.7084, 0.2515, 0.5948], ["N", 0.1704, 0.231, 0.514], ["B", 0.9023, 0.8285, 0.962], ["O", 0.5342, 0.6233, 0.7996], ["B", 0.0454, 0.2607, 0.1744], ["B", 0.6827, 0.4009, 0.8332], ["O", 0.1264, 0.3329, 0.1505], ["N", 0.1509, 0.6642, 0.527], ["B", 0.052, 0.6142, 0.754], ["B", 0.0249, 0.9822, 0.7376], ["B", 0.6615, 0.9821, 0.9065], ["N", 0.983, 0.6413, 0.3989], ["N", 0.5102, 0.2803, 0.6012], ["B", 0.8656, 0.54, 0.6756], ["B", 0.627, 0.9026, 0.4425], ["N", 0.2617, 0.8278, 0.6012], ["B", 0.131, 0.4317, 0.4256], ["N", 0.3278, 0.7213, 0.4318], ["O", 0.5916, 0.3694, 0.8913], ["B", 0.5112, 0.386, 0.6258], ["N", 0.0693, 0.0369, 0.8362], ["B", 0.8049, 0.269, 0.9212], ["N", 0.2725, 0.3165, 0.0088], ["O", 0.7345, 0.957, 0.824], ["N", 0.3089, 0.235, 0.6677], ["O", 0.299, 0.4115, 0.1873], ["B", 0.3254, 0.5822, 0.9385], ["O", 0.8637, 0.7426, 0.8952], ["O", 0.0358, 0.4482, 0.3697], ["O", 0.7023, 0.6077, 0.4321], ["B", 0.3458, 0.6053, 0.4104], ["O", 0.5932, 0.1301, 0.4957], ["O", 0.891, 0.9133, 0.5334], ["B", 0.577, 0.541, 0.7414], ["B", 0.1461, 0.1246, 0.8029], ["B", 0.6059, 0.2197, 0.5605], ["B", 0.058, 0.7047, 0.4669], ["O", 0.5537, 0.9871, 0.878], ["B", 0.1049, 0.0994, 0.0921], ["O", 0.4112, 0.7289, 0.6947], ["B", 0.8474, 0.3377, 0.7263], ["B", 0.0767, 0.2026, 0.4665], ["O", 0.3592, 0.668, 0.872], ["B", 0.0137, 0.0022, 0.9344], ["B", 0.9459, 0.0784, 0.3789], ["B", 0.9568, 0.5235, 0.4023], ["O", 0.4166, 0.9202, 0.6976], ["B", 0.671, 0.9591, 0.124], ["N", 0.9066, 0.98, 0.7207], ["B", 0.4972, 0.8683, 0.2124], ["B", 0.346, 0.3699, 0.9295], ["B", 0.7634, 0.0017, 0.3099], ["O", 0.311, 0.5509, 0.3182], ["B", 0.9827, 0.9049, 0.4681], ["O", 0.9377, 0.2949, 0.1795], ["O", 0.2007, 0.1352, 0.0507], ["O", 0.8885, 0.6842, 0.2164], ["O", 0.8106, 0.1551, 0.1147], ["O", 0.0466, 0.8158, 0.4641], ["O", 0.363, 0.2535, 0.4695], ["O", 0.2241, 0.8384, 0.3112], ["O", 0.3675, 0.4806, 0.9254], ["N", 0.0592, 0.7033, 0.8323], ["B", 0.8614, 0.2562, 0.1071], ["B", 0.1807, 0.8642, 0.6822], ["B", 0.2141, 0.7103, 0.0441], ["B", 0.2037, 0.208, 0.6321], ["O", 0.9388, 0.8087, 0.0641], ["O", 0.176, 0.7875, 0.9728], ["B", 0.3675, 0.8286, 0.6626], ["B", 0.5169, 0.2829, 0.8779], ["O", 0.3975, 0.5406, 0.4901], ["O", 0.0387, 0.0248, 0.0416], ["O", 0.1261, 0.1531, 0.6927], ["O", 0.0915, 0.9296, 0.6607], ["N", 0.2324, 0.1803, 0.8574], ["B", 0.5026, 0.0866, 0.8557], ["B", 0.9572, 0.7566, 0.1579], ["O", 0.8565, 0.4896, 0.4346], ["N", 0.4248, 0.8315, 0.2784], ["O", 0.2029, 0.8377, 0.7902], ["O", 0.1331, 0.5608, 0.6991], ["B", 0.8473, 0.9602, 0.8198], ["B", 0.7696, 0.1054, 0.0215], ["B", 0.9387, 0.6894, 0.8328], ["B", 0.7991, 0.1879, 0.6185], ["O", 0.0638, 0.1487, 0.1863], ["N", 0.4205, 0.0866, 0.5811], ["O", 0.5441, 0.6636, 0.5309], ["B", 0.262, 0.2878, 0.4479], ["B", 0.282, 0.4436, 0.2933], ["O", 0.8399, 0.3197, 0.0157], ["O", 0.8486, 0.0744, 0.3299], ["B", 0.6332, 0.6902, 0.4689], ["O", 0.7902, 0.1572, 0.9212], ["B", 0.7873, 0.5632, 0.488], ["N", 0.2251, 0.3753, 0.3763], ["O", 0.558, 0.1789, 0.895], ["B", 0.2334, 0.3523, 0.1166], ["B", 0.9735, 0.6936, 0.2942], ["O", 0.226, 0.7373, 0.1507], ["O", 0.1362, 0.4624, 0.5352], ["N", 0.7835, 0.3391, 0.8272], ["N", 0.9319, 0.6019, 0.751], ["O", 0.5695, 0.9048, 0.1408], ["B", 0.4102, 0.0333, 0.6873], ["N", 0.7, 0.0087, 0.02], ["B", 0.2349, 0.2082, 0.9709], ["O", 0.8084, 0.0833, 0.5776], ["B", 0.142, 0.561, 0.5862], ["B", 0.2476, 0.7413, 0.5218], ["N", 0.5183, 0.496, 0.6423], ["N", 0.0473, 0.7679, 0.2351], ["B", 0.3942, 0.2109, 0.5806], ["B", 0.1472, 0.7755, 0.8649], ["O", 0.6963, 0.9747, 0.3922], ["N", 0.4038, 0.2998, 0.8515], ["O", 0.6748, 0.4943, 0.7698], ["O", 0.2465, 0.6059, 0.0142], ["O", 0.987, 0.1832, 0.4154], ["O", 0.7464, 0.9653, 0.2057], ["O", 0.6567, 0.7944, 0.4388], ["O", 0.8053, 0.593, 0.5952], ["N", 0.4103, 0.099, 0.7861], ["B", 0.4846, 0.5717, 0.5522], ["B", 0.866, 0.9927, 0.6095], ["O", 0.8754, 0.4279, 0.6682], ["B", 0.4338, 0.6753, 0.7893], ["B", 0.165, 0.7859, 0.2315], ["B", 0.34, 0.2071, 0.7893], ["N", 0.9137, 0.9358, 0.9168], ["B", 0.3297, 0.8005, 0.3383], ["O", 0.5367, 0.9423, 0.4955]]}, "structure_after_r2scan": {"lattice_angstrom": [[12.008, -0.349, 0.187], [-0.349, 11.946, -0.104], [0.187, -0.104, 12.438]], "sites_fractional": [["O", 0.8791, 0.2274, 0.682], ["O", 0.0006, 0.9896, 0.3971], ["B", 0.5048, 0.0466, 0.5198], ["O", 0.7083, 0.2368, 0.6047], ["N", 0.1648, 0.2262, 0.5278], ["B", 0.8972, 0.8123, 0.9618], ["O", 0.5527, 0.6357, 0.7913], ["B", 0.0332, 0.2869, 0.1637], ["B", 0.6921, 0.412, 0.8238], ["O", 0.1257, 0.3532, 0.143], ["N", 0.1458, 0.6638, 0.5225], ["B", 0.0507, 0.6061, 0.7527], ["B", 0.0242, 0.9672, 0.7464], ["B", 0.6536, 0.9866, 0.9082], ["N", 0.9895, 0.6423, 0.3858], ["N", 0.5136, 0.2794, 0.6002], ["B", 0.8658, 0.534, 0.6652], ["B", 0.614, 0.9042, 0.4341], ["N", 0.2668, 0.8189, 0.6109], ["B", 0.1266, 0.4257, 0.424], ["N", 0.3337, 0.7167, 0.4391], ["O", 0.5985, 0.3837, 0.8848], ["B", 0.5148, 0.3866, 0.6266], ["N", 0.0657, 0.0259, 0.8445], ["B", 0.8045, 0.2825, 0.9126], ["N", 0.2784, 0.3245, 0.0093], ["O", 0.7255, 0.9503, 0.8288], ["N", 0.3082, 0.2352, 0.6728], ["O", 0.3075, 0.4006, 0.1962], ["B", 0.3449, 0.5913, 0.9423], ["O", 0.8577, 0.7229, 0.8965], ["O", 0.0397, 0.4466, 0.3615], ["O", 0.7153, 0.6182, 0.4312], ["B", 0.3526, 0.5999, 0.4205], ["O", 0.5887, 0.1273, 0.4927], ["O", 0.8974, 0.9052, 0.5423], ["B", 0.589, 0.5485, 0.735], ["B", 0.1428, 0.1192, 0.8113], ["B", 0.6059, 0.2143, 0.5624], ["B", 0.0623, 0.7058, 0.4574], ["O", 0.5455, 0.9935, 0.8812], ["B", 0.0826, 0.1137, 0.0899], ["O", 0.4176, 0.7251, 0.6958], ["B", 0.8494, 0.3341, 0.7163], ["B", 0.0675, 0.1989, 0.4843], ["O", 0.3824, 0.68, 0.8786], ["B", 0.0017, 0.996, 0.9397], ["B", 0.9335, 0.0755, 0.387], ["B", 0.96, 0.5219, 0.3903], ["O", 0.425, 0.9199, 0.7009], ["B", 0.6726, 0.967, 0.1176], ["N", 0.9048, 0.9662, 0.7288], ["B", 0.5036, 0.8625, 0.2134], ["B", 0.3551, 0.3774, 0.9296], ["B", 0.7497, 0.006, 0.2986], ["O", 0.3259, 0.5414, 0.3278], ["B", 0.9827, 0.9021, 0.4674], ["O", 0.9299, 0.3311, 0.1621], ["O", 0.1858, 0.1461, 0.0532], ["O", 0.8867, 0.6911, 0.2178], ["O", 0.7998, 0.1799, 0.1068], ["O", 0.0516, 0.8188, 0.4602], ["O", 0.3595, 0.2516, 0.4768], ["O", 0.2299, 0.8229, 0.3189], ["O", 0.3866, 0.4899, 0.9265], ["N", 0.0581, 0.6838, 0.8428], ["B", 0.8513, 0.2849, 0.095], ["B", 0.1832, 0.8518, 0.6916], ["B", 0.2251, 0.7135, 0.0448], ["B", 0.2003, 0.204, 0.6419], ["O", 0.9468, 0.7926, 0.0551], ["O", 0.1785, 0.7808, 0.975], ["B", 0.3743, 0.8243, 0.6667], ["B", 0.5214, 0.2929, 0.8708], ["O", 0.3965, 0.5383, 0.5022], ["O", 0.0173, 0.0306, 0.0437], ["O", 0.1217, 0.1452, 0.7039], ["O", 0.093, 0.913, 0.6734], ["N", 0.23, 0.1824, 0.8623], ["B", 0.4997, 0.0917, 0.8529], ["B", 0.9625, 0.7571, 0.1531], ["O", 0.8568, 0.4872, 0.4256], ["N", 0.4335, 0.8215, 0.2832], ["O", 0.205, 0.8249, 0.7953], ["O", 0.1328, 0.5622, 0.6912], ["B", 0.8398, 0.9481, 0.8259], ["B", 0.7666, 0.121, 0.0157], ["B", 0.9355, 0.6713, 0.8365], ["B", 0.7956, 0.1719, 0.6274], ["O", 0.0351, 0.1719, 0.175], ["N", 0.4135, 0.0834, 0.5846], ["O", 0.5531, 0.6645, 0.5304], ["B", 0.258, 0.2836, 0.4576], ["B", 0.2884, 0.4337, 0.3007], ["O", 0.8294, 0.3432, 0.0043], ["O", 0.8346, 0.0726, 0.343], ["B", 0.6444, 0.6971, 0.4698], ["O", 0.7969, 0.1674, 0.9162], ["B", 0.7951, 0.5658, 0.4815], ["N", 0.2228, 0.366, 0.3832], ["O", 0.561, 0.1887, 0.8843], ["B", 0.2384, 0.3592, 0.1168], ["B", 0.9752, 0.7002, 0.2886], ["O", 0.2396, 0.7491, 0.147], ["O", 0.1209, 0.4583, 0.531], ["N", 0.7886, 0.3464, 0.8173], ["N", 0.9294, 0.5915, 0.7471], ["O", 0.5737, 0.9024, 0.1386], ["B", 0.4084, 0.0329, 0.6902], ["N", 0.6948, 0.0203, 0.0165], ["B", 0.2316, 0.2148, 0.9727], ["O", 0.7984, 0.0623, 0.5945], ["B", 0.1336, 0.5599, 0.5805], ["B", 0.2498, 0.7386, 0.5266], ["N", 0.5236, 0.4992, 0.6435], ["N", 0.0539, 0.7736, 0.227], ["B", 0.3909, 0.2095, 0.5836], ["B", 0.1476, 0.7627, 0.8714], ["O", 0.6575, 0.975, 0.3571], ["N", 0.4074, 0.3062, 0.8491], ["O", 0.6873, 0.5026, 0.7577], ["O", 0.2635, 0.61, 0.0175], ["O", 0.976, 0.1796, 0.4349], ["O", 0.7541, 0.9814, 0.1917], ["O", 0.6652, 0.8052, 0.4418], ["O", 0.8158, 0.5923, 0.5868], ["N", 0.407, 0.1012, 0.7863], ["B", 0.4884, 0.5724, 0.5571], ["B", 0.865, 0.9781, 0.6216], ["O", 0.8737, 0.4204, 0.6491], ["B", 0.4502, 0.6823, 0.789], ["B", 0.1742, 0.7867, 0.2296], ["B", 0.3395, 0.2092, 0.7913], ["N", 0.9012, 0.9224, 0.9209], ["B", 0.336, 0.79, 0.3439], ["O", 0.5258, 0.936, 0.4967]]}, "run_times": ["r²SCAN and HSE06 on the channel's crystal in our DFT code (4 atoms): 11 s on 16 vCPUs (Intel Xeon).", "melt, quench and vibrations of the glass with PET-MAD, 6 runs (136 atoms): 3,403 to 3,578 s each on 4 vCPUs (AMD EPYC).", "r²SCAN relaxation of the glass in our DFT code, 6 runs (136 atoms): 225 to 454 s each on 16 vCPUs (AMD EPYC).", "levels of the glass in our DFT code, once with HSE06 and twice with dielectric-dependent PBE0, 6 runs (136 atoms): 219 to 426 s each on 16 vCPUs (AMD EPYC, Intel Xeon).", "melt and quench of the insulator on the channel with PET-MAD, 10 runs (321 atoms): 818 to 4,338 s each on 16 vCPUs (AMD EPYC, Intel Xeon).", "r²SCAN relaxation of the stack in our DFT code, 10 runs (411 atoms): 404 to 1,639 s each on 16 vCPUs (AMD EPYC, Intel Xeon)."]}